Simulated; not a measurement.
{"formula": "La2Zn15Al2", "space_group": "R-3m", "property": "optical response and colour of a metal", "method": {"name": "r²SCAN", "program": "dft", "known_error": "In our tests on 21 metals, its reflectance near 633 nm missed the measured one by 4 percentage points in the median, but by 19 to 28 in copper, TiN and AuAl₂, and in an earlier test by 38 in VN."}, "notes": ["The spectrum is that of independent particles, without local fields or spin–orbit coupling. The free electrons' damping isn't calculated, but taken as 0.1 eV. The transitions between bands are smeared by 0.1 eV, and their lifetimes, which would smooth peaks and dips, are left out.", "A reflectance is a flat surface's at normal incidence, and the colour is that of its mirror reflection in daylight. They and ε are means over polarisations. The film is free-standing and has that mean ε, and the sunlight is AM1.5G. The sphere is far smaller than the wavelength, and a value for a range is a mean over photon energy.", "r²SCAN misplaces the f levels of La, so the transitions from or to them are unreliable.", "The lowest plasmon is taken as the first energy at which ε₁ rises through zero with an ε₂ under 2, or under 5 if that zero is sharp. The strongest peak of energy loss can lie far higher. Over 8 eV ε₁ often grazes zero, so the plasmon can be many eV wide, and another zero could have counted. Its energy hasn't been tested against measurement."], "values": {"unscreened_plasma_energy_of_free_electrons_eV": 4.08, "least_unscreened_plasma_energy_over_polarisations_eV": 3.82, "polarisation_of_plasmon_and_onset": "along c", "lowest_plasmon_eV": 12.6, "interband_onset_eV": null, "reflectance_percent": {"450 nm": 70, "550 nm": 70, "633 nm": 67, "650 nm": 67}, "permittivity_at_633_nm": {"ε1": -4.8, "ε2": 44}, "interband_ε2": {"0.5 eV": 52, "0.75 eV": 48, "1 eV": 45, "1.25 eV": 47, "1.5 eV": 44, "2 eV": 44, "3 eV": 16, "5 eV": 5.9}, "plasmonic_quality_−ε1/ε2_at_633_nm": 0.11, "colour_CIELAB": {"L*": 87, "a*": -1, "b*": 0, "C*": 1}, "sunlight_absorbed_by_an_opaque_piece_percent": 33, "daylight_through_a_10_nm_film_percent": 10, "width_of_hyperbolic_range_eV": 0.0, "absorption_of_a_small_sphere_in_water_um2_per_um3": {"400 to 700 nm": 8.7, "700 to 1350 nm": 3.0}, "mean_interband_ε2_from_800_to_2500_nm": 46}, "structure": {"cell": {"a": 9.048, "c": 13.188}, "sites": [["La", "6c", 0, 0, 0.3371], ["Zn", "9d", 0.5, 0, 0.5], ["Zn", "18f", 0.2919, 0, 0], ["Zn", "18h", 0.1633, 0.8367, 0.4885], ["Al", "6c", 0, 0, 0.0988]], "relaxed_in": "r²SCAN", "starting_structure": "a calculated one from the Alexandria database"}, "ground_state": {"method": "r²SCAN", "program": "dft", "energy_above_hull_meV_per_atom": 15, "magnetic_order": "none"}, "notes_on_the_results": {"notes": ["The free electrons' plasma energy is 4.08 eV (3.8 across c and 4.6 along c). The plasmon is given for light polarised along c, where the crystal conducts best. That polarisation's ε₁ first rises through zero at 0.93 eV, but with an ε₂ of 36 that is too damped to count as a plasmon. The lowest zero that is sharp, or has little loss, is the plasmon at 12.60 eV.", "For light polarised along c, the ε₂ of the transitions between bands is already over 1 at 0.3 eV, the lowest energy that is looked at, so no onset is given. A clear window, in which it stays under 1 just above the plasmon, is looked for only where the plasmon lies under 5 eV.", "At 633 nm, depending on the polarisation, it reflects 66% across c and 69% along c, a contrast of 2 points by the unrounded values.", "The absorption of a small sphere of it in water has no strong, clear peak between 0.5 and 5 eV, but rises to 62 μm² per μm³ by 5 eV. The sphere's plasmon needs ε₁ near −3.5 and a small ε₂.", "From 0.62 eV to 0.93 eV, ε₁ is negative for one polarisation and positive for another. But to count as hyperbolic it has to be larger in size than ε₂ in both, and no such range is 0.05 eV wide. Within that stretch it comes nearest at 0.81 eV, where ε is 12 + 55i across c and −9.7 + 42i along c."]}, "run_times": {"this_property": ["r²SCAN single point with independent-particle optics (19 atoms, 200 k-points, 222 bands, k·p interpolation between the k-points): 3.6 min on 4 vCPUs (AMD EPYC)."]}}